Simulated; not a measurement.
{"material": "amorphous SiO₂/largely crystalline HfO₂ with an oxide layer of 75% Nb and 25% Li", "family": "dipole layers between amorphous silica and largely crystalline hafnia", "design": {"dopant": "Li", "codopant": "Nb", "share": 75}, "added_cations_1e14_per_cm2": {"Li": 1.81, "Nb": 5.44}, "method": "Learned potentials made this structure. NEP89 quenched the two films, and PET-MAD relaxed them, and then, with every mass set to 25 u, melted the middle of the stack at 5000 K, held it at 3200 K for 4.5 ps, cooled it to 1400 K in 9 ps and then to 100 K, and relaxed it. r²SCAN in our DFT code at 500 eV (PAW, Γ point, dipole correction) then relaxed it for up to 12 steps, towards 0.12 eV/Å. Atoms tagged 0 stayed where the potentials put them, and those tagged 2 moved as one body. The undoped stacks' and crystalline oxides' values were calculated beforehand in our DFT code, with the same PAW files. A threshold shift is the vacuum step of a blank, which is the same stack with a layer of HfO₂, less this stack's.", "check_against_measurements": {"summary": "This method missed its check against measured shifts twice. At first, against the stack with no layer, only three of La, Al, Y, Mg and Sc had the right sign, where four were asked. The blank was brought in after that, and Ti, Ta, Sr and three lanthanides were tried, the last with Y standing in for them in the melt. Differences between layers were then 0.32 V off (root mean square), where 0.25 was allowed and predicting no change gives 0.44. Against the blank, ten of the 11 shifts were too negative, and two of the three measured as positive weren't reproduced. The most negative shift was about twice the largest reported for it, and for the four new elements with negative measured shifts, differences were no better than predicting none. So the check supports a large change's direction, and not its size. Most measured doses are unknown, and two values are inferred from abstracts. The other elements, and the gap, thickness and energy, are unchecked.", "properties": {"threshold shift": {"bar": "missed, with differences between layers 0.32 V off, where 0.25 was allowed and predicting no change gives 0.44, and two of three measured positive shifts not reproduced", "least_change_taken_as_resolved": "0.75 V"}}}, "limits": "There is no silicon channel, gate metal or fixed charge, and the layer was put at the interface by hand. The potentials have no explicit long-range electrostatics. PET-MAD's energies favour large dipoles more than r²SCAN's do, so it probably exaggerates differences between layers. The slab's free faces can set its gap. The melt's height is fixed by an assumed volume for each oxide, which the added thickness mostly repeats.", "zero_of_the_shifts": "The blank only adds HfO₂ to HfO₂, which should shift nothing, yet its vacuum step lies 0.26 ± 0.05 V from that of the stack with no layer, for an unknown cause. So the zero of these shifts is unsure by about that much, and those from the blank were mostly more negative than the measured ones.", "cells": 128, "threshold_shift_V": {"mean": -0.38, "standard_error": 0.066}, "added_thickness_angstrom": {"mean": 2.716, "standard_error": 0.025}, "slab_gap_r2SCAN_plus_HSE06_opening_eV": {"mean": 4.111, "standard_error": 0.051}, "energy_per_cation_from_crystalline_oxide_eV": {"mean": -0.16, "standard_error": 0.03}, "single_cells_shifts_V": [-0.69, 0.27, -0.6, 0.31, 0.13, -0.63, -0.76, -1.32, 0.4, -0.45, 0.39, -0.52, -0.11, -0.26, 1.49, -1.37, -0.45, -0.32, 0.52, -0.78, -1.59, 1.28, -0.25, -0.32, -0.02, 0.31, 0.61, -0.54, 0.01, -0.29, 0.77, -2.22, -1.02, 0.01, -0.38, -1.18, -1.16, 0.22, 0.47, -0.34, 0.18, -0.71, -0.94, -1.27, -1.17, -0.94, 1.1, -0.6, 0.28, -0.38, -2.25, 0.03, 1.2, 0.88, 0.17, -0.99, 0.54, -1.25, 0.97, -1.12, -0.12, 0.38, -1.32, -1.45, -1.23, -0.32, 0.14, -0.32, -0.63, 0.38, -0.22, 0.35, 0.56, -1.88, -0.86, -1.15, -0.44, -0.73, -0.7, -1.38, -0.1, -0.59, -0.32, -1.01, -0.92, -0.27, -1.36, -0.53, -0.71, -0.66, 1.07, -1.27, -0.26, -0.01, -1.97, -0.52, -0.7, 0.24, -1.35, -1.08, -1.09, 0.21, 0.65, -0.15, 0.04, -0.45, -0.65, -1.32, -0.28, -0.59, -0.47, -1.32, -0.9, -0.11, -0.27, -0.29, -1.03, -0.4, 1.41, 0.24, 0.56, -0.18, 0.47, -0.51, -0.67, -0.37, -0.45, -0.82], "report": "Means over 128 cells, each ± its standard error. Learned potentials melted, quenched and relaxed them, and r²SCAN relaxed their middles further.\nThreshold shift from the blank: −0.38 ± 0.07 V. Single cells scatter by 0.74 V, with quartiles of −0.90, −0.39 and +0.15 V.\nThat is a dipole of −0.14 ± 0.02 D for each added cation, counted positive where the hafnia's side is positive.\nFrom the stack with no layer, the shift would be −0.12 ± 0.08 V. The check against measurements didn't settle which zero is better.\nFormal ionic charges on the same atoms, with no electronic screening, would give −0.59 ± 0.42 V from the blank.\nIn 4 of the cells, HSE06 at fixed atoms moves the shift by −0.01 ± 0.03 V. That isn't included.\nNo measured shift was compared for Li.\nNo measured shift was compared for Nb.\nLi: effective coordination number 3.2, with Li–O bonds of 1.97 Å. Of its oxygens, 41% also bind Si and 50% Hf. Its depths have a standard deviation of 2.8 Å.\nNb: effective coordination number 4.7, with Nb–O bonds of 1.92 Å. Of its oxygens, 27% also bind Si and 58% Hf. Its depths have a standard deviation of 1.7 Å.\nAgainst the stack with no layer, Si–O–Si bridges change by −0.8 ± 0.2 a cell, and oxygens on just one Si by +1.8 ± 0.4. Against the blank, whose HfO₂ itself opens about two bridges, they change by +1.2 ± 0.2 and −2.3 ± 0.4.\nCells with an O–O bond: 1.\nThickness added to the stack with no layer: +2.72 ± 0.03 Å. The melt was held 2.63 Å taller, by an assumed 36.2 Å³ for each added cation with its oxygen, so this thickness mostly repeats an input.\nGap of the whole slab: 4.11 ± 0.05 eV, against 5.09 in the blank. It is r²SCAN's mean of 3.02 eV, plus the 1.09 eV that HSE06 adds in 4 of the cells.\nIn r²SCAN the highest filled state lies 94% on O, with 42% in the two unmelted outer layers. In r²SCAN the lowest empty state lies 63% on Nb, 32% on O, with 1% in the two unmelted outer layers. A state's shares are as our DFT code divides it among the atoms, and another division would give other shares.\nEnergy to take in a cation from Li₂O (space group 225, relaxed in r²SCAN in VASP) and Nb₂O₅ (space group 15, relaxed in r²SCAN in VASP): −0.16 ± 0.03 eV. It includes what the fast quench leaves in the glass.\nr²SCAN's root mean square force on the melted atoms was 0.19 eV/Å before it relaxed them. The largest force left in a cell has a median of 0.10 eV/Å, and is at most 1.84.", "run_times": ["melt and quench of 2 cells with the learned potential PET-MAD, 64 runs (168 atoms): 2,368 to 6,025 s each on 4 vCPUs (AMD EPYC, Intel Xeon).", "r²SCAN relaxation in our DFT code, 128 runs (168 atoms): 86 to 1,017 s each on 16 vCPUs (AMD EPYC, Intel Xeon).", "HSE06 single point in our DFT code, 4 runs (168 atoms): 381 to 480 s each on 16 vCPUs (AMD EPYC)."]}